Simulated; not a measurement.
{"material": "amorphous SiO₂/largely crystalline HfO₂ with an oxide layer of 75% V and 25% Ge", "family": "dipole layers between amorphous silica and largely crystalline hafnia", "design": {"dopant": "Ge", "codopant": "V", "share": 75}, "added_cations_1e14_per_cm2": {"Ge": 1.81, "V": 5.44}, "method": "Learned potentials made this structure. NEP89 quenched the two films, and PET-MAD relaxed them, and then, with every mass set to 25 u, melted the middle of the stack at 5000 K, held it at 3200 K for 4.5 ps, cooled it to 1400 K in 9 ps and then to 100 K, and relaxed it. r²SCAN at 500 eV (PAW, Γ point, dipole correction) then relaxed it for up to 12 steps, towards 0.12 eV/Å. Atoms tagged 0 stayed where the potentials put them, and those tagged 2 moved as one body. The undoped stacks' and crystalline oxides' values were calculated beforehand in the DFT code, with the same PAW files. A threshold shift is the vacuum step of a blank, which is the same stack with a layer of HfO₂, less this stack's.", "check_against_measurements": "This method missed its check: for six elements, differences between mean shifts were 0.32 V off, where 0.25 was allowed and predicting no change gives 0.44. That supports a large change's direction, and not its size. The other quantities are unchecked. No measured shift was compared for Ge. No measured shift was compared for V.", "limits": "There is no silicon channel, gate metal or fixed charge, and the layer was put at the interface by hand. The potentials have no explicit long-range electrostatics. PET-MAD's energies favour large dipoles more than r²SCAN's do, so it probably exaggerates differences between layers. The slab's free faces can set its gap. The melt's height is fixed by an assumed volume for each oxide, which the added thickness mostly repeats.", "note": "This is one small glass. Its step scatters from glass to glass by 0.6 to 1.2 V, depending on the layer, so only the mean of many is a prediction. A state's shares are as the DFT code divides it among the atoms, and another division would give other shares.", "zero_of_the_shifts": "The blank only adds HfO₂ to HfO₂, which should shift nothing, yet its vacuum step lies 0.26 ± 0.05 V from that of the stack with no layer, for an unknown cause. So the zero of these shifts is unsure by about that much, and those from the blank were mostly more negative than the measured ones.", "threshold_shift_of_all_cells_V": {"mean": -0.283, "standard_error": 0.065, "cells": 126, "mean_from_the_stack_with_no_layer": -0.012}, "r2SCAN": {"vacuum_step_hafnia_less_silica_eV": -1.008, "slab_gap_eV": 2.337, "highest_filled_state_shares": {"O": 0.96, "Si": 0.0, "Hf": 0.04, "Ge": 0.0, "V": 0.0}, "lowest_empty_state_shares": {"O": 0.21, "Si": 0.0, "Hf": 0.04, "Ge": 0.0, "V": 0.75}, "threshold_shift_V": -0.636, "largest_force_left_eV_per_angstrom": 0.111, "dopants": {"Ge": {"effective_coordination_number": 3.99, "oxygen_bond_angstrom": 1.76, "share_of_its_oxygens_on_Si": 0.5, "share_of_its_oxygens_on_Hf": 0.12}, "V": {"effective_coordination_number": 3.89, "oxygen_bond_angstrom": 1.718, "share_of_its_oxygens_on_Si": 0.12, "share_of_its_oxygens_on_Hf": 0.62}}, "Si_O_Si_bridges": 42, "oxygens_on_one_Si": 12, "O_O_bonds": 0}, "structure_from_the_learned_potentials": {"cell_angstrom": [10.5, 10.5, 30.0], "elements": "O O O O O O Si Si Si O O O Si O Si Si Si Si O O O O O Si O O O Si O O Si O O O Si O O O Si O O Si O O O O O Si Si O Si O O O O O Si O O Si O Si O Si Si Si O O Si O O O O Hf Hf O Hf Hf O O Hf O O O Hf O O O O O O O Hf O Hf O O O O O Hf Hf O O O Hf Hf Hf O Hf O Hf O O O Hf O Hf O O O O O Hf O O O O O Hf O O Hf O Hf O O O Hf O O Hf Hf O O O O Ge O V O O O O V O O O O O Ge O O O O V V V O V O", "tags": "110011000000110100011000011101011011011011000001000010111000010101010111122221121222212121222121212221222112111121121212212111122212111111112212111111111111111111111111111", "positions_angstrom": [[10.017, 5.503, 12.899], [3.174, 5.445, 10.728], [2.245, 6.961, 6.072], [9.739, 0.756, 5.285], [0.882, 1.218, 11.268], [7.174, 9.866, 10.175], [4.377, 3.445, 6.853], [8.325, 4.834, 6.633], [2.793, 5.748, 7.0], [3.972, 4.904, 6.221], [1.731, 2.239, 8.923], [9.006, 8.667, 5.613], [5.826, 9.157, 13.551], [6.514, 7.645, 13.461], [6.05, 4.673, 8.861], [7.918, 10.445, 11.529], [5.438, 9.182, 6.689], [8.047, 7.608, 6.41], [8.058, 1.578, 7.056], [3.067, 2.689, 11.023], [3.695, 7.963, 10.524], [2.16, 9.079, 7.822], [0.265, 2.458, 6.862], [9.608, 6.411, 8.644], [4.755, 3.789, 8.413], [7.063, 3.75, 9.707], [2.831, 7.008, 12.797], [0.535, 10.139, 11.352], [3.973, 8.956, 6.014], [8.503, 3.915, 11.73], [6.451, 1.424, 6.933], [7.99, 1.526, 11.165], [2.936, 4.353, 13.224], [10.213, 9.863, 7.492], [9.832, 4.791, 11.412], [0.574, 3.806, 10.93], [1.187, 9.284, 5.415], [5.521, 6.029, 9.585], [5.947, 1.571, 17.856], [9.506, 5.06, 7.746], [9.583, 5.907, 10.219], [3.434, 5.574, 12.324], [5.422, 9.258, 8.332], [1.712, 4.614, 7.472], [3.032, 2.526, 6.739], [6.487, 8.022, 6.283], [5.645, 2.652, 6.221], [3.957, 6.525, 9.78], [9.346, 2.083, 6.196], [3.34, 6.514, 8.312], [2.411, 8.58, 6.286], [6.914, 4.845, 7.48], [6.929, 10.112, 12.788], [8.411, 7.38, 8.019], [0.523, 9.503, 9.897], [9.466, 9.971, 11.855], [1.528, 2.518, 10.53], [0.404, 7.352, 8.415], [8.251, 6.157, 5.696], [1.647, 2.975, 7.494], [6.047, 0.08, 6.13], [3.151, 8.419, 12.024], [5.942, 1.275, 8.466], [7.337, 2.998, 11.102], [10.173, 9.781, 5.871], [5.839, 10.421, 9.394], [8.738, 3.546, 5.712], [4.41, 9.138, 12.735], [0.667, 8.96, 8.436], [4.749, 0.389, 10.532], [1.788, 9.344, 12.082], [5.51, 9.43, 15.089], [4.96, 0.308, 17.585], [2.117, 4.423, 23.183], [9.114, 4.417, 23.189], [0.366, 0.282, 22.891], [0.371, 7.007, 24.284], [7.331, 8.422, 20.488], [2.121, 10.003, 21.077], [7.368, 5.532, 22.904], [8.683, 2.061, 18.422], [7.368, 0.283, 22.898], [5.62, 5.863, 24.715], [0.35, 3.004, 22.7], [3.867, 1.754, 24.284], [9.242, 4.384, 21.142], [2.116, 0.614, 24.701], [5.95, 6.89, 20.154], [5.614, 3.051, 24.668], [4.082, 6.834, 17.476], [2.126, 8.307, 24.647], [3.884, 8.256, 22.696], [0.362, 1.755, 24.283], [9.984, 3.797, 15.16], [3.875, 7.009, 24.283], [5.696, 4.312, 21.117], [9.121, 8.304, 24.661], [4.096, 1.51, 13.21], [2.121, 5.867, 24.707], [2.109, 3.053, 24.65], [5.621, 9.668, 23.179], [0.145, 6.88, 20.725], [9.117, 0.609, 24.709], [3.87, 0.283, 22.889], [5.625, 8.305, 24.659], [6.902, 1.387, 20.966], [0.254, 10.344, 20.205], [5.62, 4.418, 23.192], [4.131, 5.048, 19.096], [3.952, 3.404, 20.343], [0.47, 5.424, 19.542], [4.84, 8.82, 16.878], [5.612, 0.608, 24.707], [2.666, 1.923, 19.739], [0.185, 8.435, 19.642], [7.365, 1.755, 24.291], [5.944, 9.845, 21.062], [9.116, 9.668, 23.182], [4.989, 2.867, 18.218], [9.124, 5.861, 24.713], [3.875, 3.004, 22.702], [5.085, 5.576, 12.393], [3.872, 5.531, 22.899], [3.616, 0.136, 19.911], [4.999, 1.617, 20.688], [2.878, 7.024, 20.276], [10.358, 3.154, 18.122], [9.108, 3.052, 24.667], [7.363, 3.002, 22.706], [2.119, 9.673, 23.176], [8.9, 9.823, 21.07], [0.367, 5.529, 22.898], [0.896, 3.074, 16.35], [5.851, 2.87, 11.76], [0.423, 3.567, 20.277], [7.587, 3.065, 19.804], [7.986, 5.623, 18.531], [6.969, 0.814, 19.061], [4.302, 4.688, 17.077], [6.517, 7.492, 16.875], [0.365, 8.254, 22.698], [7.373, 7.009, 24.29], [7.444, 5.101, 20.388], [7.374, 8.253, 22.701], [9.644, 0.218, 18.339], [1.908, 10.214, 18.622], [8.043, 8.545, 18.627], [9.112, 5.081, 14.39], [8.245, 9.769, 16.25], [3.425, 2.883, 14.108], [8.79, 6.201, 15.744], [4.9, 5.979, 14.988], [9.933, 1.738, 20.264], [4.416, 3.297, 15.368], [9.11, 9.272, 17.469], [2.922, 9.314, 16.267], [4.353, 8.793, 18.992], [7.382, 4.929, 13.939], [0.237, 8.777, 16.802], [2.184, 4.159, 21.088], [4.476, 1.801, 11.521], [1.016, 0.994, 16.45], [8.646, 6.863, 20.855], [7.248, 2.064, 17.004], [2.379, 4.21, 16.851], [4.202, 6.966, 19.364], [7.457, 6.089, 16.957], [1.526, 9.957, 16.967], [1.965, 2.391, 14.675], [6.009, 6.016, 13.792], [6.393, 4.852, 16.685]]}, "structure_after_r2SCAN": {"cell_angstrom": [10.5, 10.5, 30.0], "elements": "O O O O O O Si Si Si O O O Si O Si Si Si Si O O O O O Si O O O Si O O Si O O O Si O O O Si O O Si O O O O O Si Si O Si O O O O O Si O O Si O Si O Si Si Si O O Si O O O O Hf Hf O Hf Hf O O Hf O O O Hf O O O O O O O Hf O Hf O O O O O Hf Hf O O O Hf Hf Hf O Hf O Hf O O O Hf O Hf O O O O O Hf O O O O O Hf O O Hf O Hf O O O Hf O O Hf Hf O O O O Ge O V O O O O V O O O O O Ge O O O O V V V O V O", "tags": "110011000000110100011000011101011011011011000001000010111000010101010111122221121222212121222121212221222112111121121212212111122212111111112212111111111111111111111111111", "positions_angstrom": [[10.125, 5.558, 12.847], [3.269, 5.473, 10.743], [2.245, 6.961, 6.072], [9.739, 0.756, 5.285], [0.919, 1.234, 11.265], [7.218, 9.887, 10.137], [4.377, 3.445, 6.853], [8.325, 4.834, 6.633], [2.793, 5.748, 7.0], [3.972, 4.904, 6.221], [1.731, 2.239, 8.923], [9.006, 8.667, 5.613], [5.91, 9.272, 13.513], [6.641, 7.779, 13.458], [6.05, 4.673, 8.861], [7.977, 10.496, 11.47], [5.438, 9.182, 6.689], [8.047, 7.608, 6.41], [8.058, 1.578, 7.056], [3.114, 2.675, 11.023], [3.738, 7.996, 10.506], [2.16, 9.079, 7.822], [0.265, 2.458, 6.862], [9.608, 6.411, 8.644], [4.755, 3.789, 8.413], [7.094, 3.792, 9.704], [2.932, 7.049, 12.804], [0.583, 10.157, 11.345], [3.973, 8.956, 6.014], [8.567, 3.932, 11.73], [6.451, 1.424, 6.933], [8.065, 1.563, 11.067], [3.206, 4.397, 13.217], [10.213, 9.863, 7.492], [9.893, 4.807, 11.394], [0.634, 3.828, 10.911], [1.187, 9.284, 5.415], [5.552, 6.061, 9.539], [6.224, 1.812, 17.824], [9.506, 5.06, 7.746], [9.599, 5.915, 10.209], [3.598, 5.649, 12.319], [5.422, 9.258, 8.332], [1.712, 4.614, 7.472], [3.032, 2.526, 6.739], [6.487, 8.022, 6.283], [5.645, 2.652, 6.221], [3.997, 6.557, 9.762], [9.346, 2.083, 6.196], [3.34, 6.514, 8.312], [2.411, 8.58, 6.286], [6.914, 4.845, 7.48], [6.969, 10.239, 12.723], [8.411, 7.38, 8.019], [0.554, 9.516, 9.893], [9.507, 9.999, 11.83], [1.575, 2.528, 10.531], [0.404, 7.352, 8.415], [8.251, 6.157, 5.696], [1.647, 2.975, 7.494], [6.047, 0.08, 6.13], [3.219, 8.459, 12.015], [5.942, 1.275, 8.466], [7.4, 3.029, 11.083], [10.173, 9.781, 5.871], [5.857, 10.422, 9.389], [8.738, 3.546, 5.712], [4.483, 9.177, 12.723], [0.667, 8.96, 8.436], [4.79, 0.394, 10.546], [1.849, 9.372, 12.066], [5.648, 9.604, 15.042], [5.27, 0.522, 17.567], [2.389, 4.66, 23.141], [9.386, 4.654, 23.147], [0.637, 0.519, 22.849], [0.642, 7.244, 24.242], [7.606, 8.65, 20.444], [2.387, 10.219, 21.057], [7.64, 5.77, 22.862], [8.955, 2.328, 18.362], [7.64, 0.52, 22.856], [5.891, 6.1, 24.673], [0.621, 3.241, 22.658], [4.138, 1.991, 24.242], [9.508, 4.635, 21.106], [2.387, 0.851, 24.659], [6.208, 7.125, 20.114], [5.886, 3.288, 24.626], [4.339, 7.061, 17.46], [2.397, 8.544, 24.605], [4.156, 8.493, 22.654], [0.633, 1.992, 24.241], [10.148, 3.966, 15.174], [4.147, 7.246, 24.241], [5.967, 4.568, 21.078], [9.392, 8.541, 24.619], [4.237, 1.544, 13.232], [2.393, 6.104, 24.665], [2.38, 3.291, 24.608], [5.892, 9.906, 23.137], [0.43, 7.139, 20.7], [9.388, 0.846, 24.667], [4.141, 0.52, 22.847], [5.897, 8.542, 24.617], [7.258, 1.604, 20.926], [0.532, 10.611, 20.171], [5.892, 4.655, 23.15], [4.378, 5.274, 19.064], [4.247, 3.611, 20.327], [0.739, 5.688, 19.512], [5.059, 9.057, 16.869], [5.883, 0.846, 24.665], [2.999, 2.098, 19.747], [0.415, 8.706, 19.637], [7.636, 1.992, 24.249], [6.194, 10.066, 21.01], [9.388, 9.905, 23.14], [5.252, 3.091, 18.212], [9.395, 6.098, 24.671], [4.146, 3.242, 22.661], [5.247, 5.742, 12.342], [4.144, 5.768, 22.857], [3.952, 0.33, 19.973], [5.351, 1.862, 20.7], [3.121, 7.243, 20.258], [10.634, 3.416, 18.114], [9.379, 3.289, 24.625], [7.634, 3.239, 22.664], [2.39, 9.91, 23.134], [9.115, 10.124, 21.019], [0.638, 5.767, 22.856], [1.135, 3.322, 16.33], [5.919, 2.883, 11.745], [0.683, 3.835, 20.241], [7.865, 3.318, 19.753], [8.235, 5.891, 18.488], [7.267, 1.062, 19.012], [4.536, 4.908, 17.051], [6.755, 7.746, 16.831], [0.636, 8.491, 22.656], [7.644, 7.246, 24.248], [7.711, 5.339, 20.352], [7.646, 8.49, 22.659], [9.912, 0.478, 18.304], [2.188, 10.432, 18.632], [8.297, 8.779, 18.575], [9.26, 5.219, 14.372], [8.49, 10.046, 16.215], [3.663, 2.956, 14.146], [8.985, 6.406, 15.667], [5.038, 6.098, 14.958], [10.186, 1.993, 20.239], [4.657, 3.384, 15.402], [9.355, 9.54, 17.433], [3.15, 9.567, 16.274], [4.595, 9.006, 18.983], [7.527, 5.063, 13.932], [0.479, 9.025, 16.787], [2.459, 4.369, 21.043], [4.538, 1.816, 11.527], [1.278, 1.262, 16.507], [8.918, 7.109, 20.814], [7.506, 2.33, 16.96], [2.613, 4.474, 16.784], [4.453, 7.176, 19.346], [7.683, 6.338, 16.923], [1.763, 10.201, 16.991], [2.165, 2.558, 14.681], [6.156, 6.145, 13.769], [6.616, 5.102, 16.658]]}, "run_times": ["melt and quench of 2 cells with the learned potential PET-MAD, 64 runs (171 atoms): 2,425 to 5,981 s each on 4 vCPUs (AMD EPYC, Intel Xeon).", "r²SCAN relaxation, 128 runs (171 atoms): 120 to 1,253 s each on 16 vCPUs (AMD EPYC, Intel Xeon).", "HSE06 single point, 4 runs (171 atoms): 640 to 1,909 s each on 16 vCPUs (AMD EPYC, Intel Xeon)."]}